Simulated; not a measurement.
{"formula": "Mg5Pt6Ga", "space_group": "Immm", "property": "plasma frequency and Fermi velocity", "method": {"name": "r²SCAN", "program": "The DFT code and BoltzTraP2 26.3.1", "known_error": "In our tests on 28 metals, its plasma frequencies missed the measured ones by 13% in the median and were mostly too high, most of all in the magnets Fe and FeSn, at 1.7 and 2.6 times the measured."}, "notes": ["BoltzTraP2 interpolated the bands from 1319 irreducible k-points. The sums over the Fermi surface are at 300 K, without spin–orbit coupling. The plasma frequency is Drude's, unscreened. All electrons are taken to have one mean free path λ, which isn't calculated. Correlations that make electrons heavier are left out."], "values": {"plasma_frequency_eV": 6.39, "rms_fermi_velocity_1e5_m_per_s": 11.2, "resistivity_times_mean_free_path_1e-16_ohm_m2": 13.9, "lowest_plasma_frequency_eV": 5.24, "highest_plasma_frequency_eV": 7.95, "resistivity_times_mean_free_path_along_best_axis_1e-16_ohm_m2": 8.95, "resistivity_times_mean_free_path_along_worst_axis_1e-16_ohm_m2": 20.5}, "structure": {"cell": {"a": 4.161, "b": 7.067, "c": 12.461}, "sites": [["Mg", "2a", 0, 0, 0], ["Mg", "4i", 0, 0, 0.3289], ["Mg", "4j", 0.5, 0, 0.1631], ["Pt", "4h", 0, 0.2363, 0.5], ["Pt", "8l", 0, 0.2565, 0.1649], ["Ga", "2d", 0.5, 0, 0.5]], "relaxed_in": "r²SCAN", "starting_structure": "a calculated one from the Alexandria database"}, "ground_state": {"method": "r²SCAN", "program": "dft", "energy_above_hull_meV_per_atom": 0, "magnetic_order": "none"}, "notes_on_the_results": {"notes": ["The plasma frequency is 7.95 eV along b, 5.63 along a and 5.24 along c, with a root mean square of 6.39. On their own k-mesh, these sums have 0.19 states per eV and atom at the Fermi level.", "The resistivity times λ is 8.95 × 10⁻¹⁶ Ω m² along b, 17.8 along a and 20.5 along c, with a harmonic mean of 13.9."]}, "run_times": {"this_property": ["r²SCAN single point with band energies, 8 runs (12 atoms, 240 k-points): from 10 s (bands at 77 k-points) to 27 s (bands at 320 k-points) on 16 vCPUs (AMD EPYC), summing to 2.7 min.", "BoltzTraP2, band interpolation and Boltzmann transport, 4 runs (12 atoms, 5 bands): from 14 s (77 irreducible k-points) to 26 s (1,319 irreducible k-points) on 4 vCPUs (AMD EPYC), summing to 72 s.", "Together these used 48 vCPU-minutes."]}}